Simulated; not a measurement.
{"formula": "C14H20O3S", "space_group": "C2", "property": "band gap", "method": {"name": "HSE06, without phonons or spin–orbit coupling, but for the values that name the coupling", "program": "dft", "known_error": "In our tests on crystals of molecules or rare-gas atoms, HSE06's gap was 2 to 4.6 eV narrower than our G₀W₀'s and 3.8 narrower than one measured band gap, though 0.3 above one edge of absorption."}, "notes": ["Coordinates of k are in the reciprocal axes of the conventional cell."], "values": {"band_gap_eV": 5.08, "gap_type": "indirect", "valence_top_at": "zone-boundary point k = (0.5, 0.5, 0)", "conduction_bottom_at": "zone-boundary point k = (0, 0, 0.5)", "least_direct_gap_eV": 5.17, "least_direct_gap_at": "zone-boundary point k = (0, 0, 0.5)", "band_gap_with_spin_orbit_eV": 5.08}, "structure": {"cell": {"a": 16.615, "b": 9.547, "c": 8.598, "beta": 89.25}, "sites": [["C", "4c", 0.0046, 0.0024, 0.245], ["C", "4c", 0.03, 0.1357, 0.1977], ["C", "4c", 0.0533, 0.8875, 0.2085], ["C", "4c", 0.0728, 0.9831, 0.6665], ["C", "4c", 0.1012, 0.1539, 0.114], ["C", "4c", 0.1022, 0.5753, 0.9537], ["C", "4c", 0.1156, 0.5774, 0.4079], ["C", "4c", 0.1252, 0.9037, 0.1266], ["C", "4c", 0.1292, 0.3347, 0.5155], ["C", "4c", 0.138, 0.5, 0.8187], ["C", "4c", 0.148, 0.0369, 0.078], ["C", "4c", 0.1497, 0.4887, 0.5378], ["C", "4c", 0.1882, 0.6068, 0.9051], ["C", "4c", 0.2402, 0.5088, 0.5482], ["H", "4c", -0.0073, 0.2261, 0.2249], ["H", "4c", 0.0345, 0.7839, 0.2459], ["H", "4c", 0.0505, 0.5643, 0.4009], ["H", "4c", 0.0904, 0.873, 0.6623], ["H", "4c", 0.0596, 0.6577, 0.9284], ["H", "4c", 0.0676, 0.02, 0.5465], ["H", "4c", 0.0641, 0.3202, 0.5138], ["H", "4c", 0.0918, 0.5179, 0.0608], ["H", "4c", 0.1211, 1.0436, 0.7187], ["H", "4c", 0.1292, 0.6878, 0.4282], ["H", "4c", 0.1205, 0.2569, 0.0757], ["H", "4c", 0.1545, 0.2698, 0.6072], ["H", "4c", 0.1435, 0.5467, 0.2977], ["H", "4c", 0.1635, 0.8149, 0.1013], ["H", "4c", 0.1541, 0.3903, 0.8329], ["H", "4c", 0.1539, 0.2983, 0.4042], ["H", "4c", 0.2005, 0.7066, 0.8496], ["H", "4c", 0.2324, -0.019, 0.5636], ["H", "4c", 0.2335, 0.9423, 0.3625], ["H", "4c", 0.255, 0.6179, 0.5728], ["O", "4c", 0.1081, 0.5411, 0.6765], ["O", "4c", 0.2236, 0.1722, 0.8581], ["O", "4c", 0.2409, 0.4224, 0.0996], ["S", "4c", 0.2366, 0.0572, 0.9652]], "relaxed_in": "r²SCAN+rVV10", "starting_structure": "a measured one from the Crystallography Open Database"}, "ground_state": {"method": "r²SCAN+rVV10", "program": "dft", "energy_above_hull_meV_per_atom": 171, "band_gap_eV": 4.06, "magnetic_order": "none"}, "notes_on_the_results": {"notes": ["Spin–orbit coupling doesn't change the gap in r²SCAN on this structure, and so is taken not to change HSE06's.", "The remaining notes are on the crystal's structure and ground state.", "Its volume ends 8% smaller than in the measured structure from which it began. The calculation leaves out thermal and zero-point expansion."]}, "run_times": {"this_property": ["HSE06 single point with band energies (76 atoms, 9 k-points, bands at 7 k-points): 46 s on 16 vCPUs (AMD EPYC).", "r²SCAN single point, 2 runs (76 atoms): 8 s (18 k-points) and 86 s (72 k-points) on 16 vCPUs.", "r²SCAN single point with band energies, 3 runs (76 atoms, 18 k-points): from 32 s (bands at 15 k-points) to 86 s (bands at 60 k-points) on 16 vCPUs, summing to 2.6 min.", "r²SCAN+SOC single point with band energies (76 atoms, 18 k-points, with a search for the band edges over many further k-points): 1.8 min on 16 vCPUs (AMD EPYC).", "Together these used 1.8 vCPU-hours.", "Of these, the runs added for a study of the band edges with spin–orbit coupling (methods run: r²SCAN, r²SCAN+SOC) used 96 vCPU-minutes.", "A calculation may also rest on runs that weren't added for it."]}}